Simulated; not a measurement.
{"formula": "CaZn2P2", "space_group": "P-3m1", "property": "an insulator's gap by self-consistent GW, the same whatever the starting functional", "method": {"name": "QSGW, starting from the crystal as relaxed in r²SCAN", "program": "VASP 6.6.1; our DFT code", "as_run": ["QSGW, by VASP on top of our DFT code's G₀W₀, on the structure that r²SCAN relaxed in our DFT code, without spin–orbit coupling or phonons. Starting from HSE06, the levels and orbitals are iterated in both G and the screening."], "by_quantity": ["band gap, least direct gap: QSGW"], "in_general": "Quasiparticle self-consistent GW iterates the levels and orbitals until they reproduce themselves, so it doesn't depend on the starting functional. Its screening lacks the attraction between electrons and holes and is too weak, so its gaps were 0.55 eV wider than measured ones on average over 154 crystals (Großmann and colleagues, 2025). Spin–orbit coupling and phonons, which both narrow gaps, are left out. Our DFT code calculates the first step and VASP the further cycles. Our own scripts extrapolate the first step in plane waves and k-points, add the cycles' change, corrected for their coarse mesh, and interpolate onto denser bands."}, "notes": ["QSGW, by VASP on top of our DFT code's G₀W₀, on the structure that r²SCAN relaxed in our DFT code, without spin–orbit coupling or phonons. Starting from HSE06, the levels and orbitals are iterated in both G and the screening."], "values": {"band_gap_by_QSGW_in_eV": 1.98, "least_direct_gap_by_QSGW_in_eV": 2.36}, "structure": {"cell": {"a": 4.013, "c": 6.812}, "sites": [["Ca", "1a", 0, 0, 0], ["Zn", "2d", "1/3", "2/3", 0.3668], ["P", "2d", "1/3", "2/3", 0.7367]], "relaxed_in": "r²SCAN", "starting_structure": "a measured one from the Crystallography Open Database"}, "notes_on_the_results": {"notes": ["Band gap by QSGW: 1.98 eV, indirect, from Γ to M. The least direct gap is 2.36 eV, at Γ.", "Between the two edge states HSE06 gives a gap of 1.52 eV, one step of GW from it gives 1.90 and QSGW gives 1.98."], "on_the_method": {"caveats": ["The numerical error is about ±0.08 eV, its largest part from the first step's extrapolations."], "uncertainty_of_the_calculation": {"band gap": "0.08 eV"}}}, "run_times": {"this_calculation": ["Our DFT code, G₀W₀@HSE06 quasiparticle energies with their ground state (5 atoms, 72 k-points, 238 bands, 100 eV screening cutoff): 19 s on 4 vCPUs (AMD EPYC).", "Our DFT code, G₀W₀@HSE06 quasiparticle energies with their ground state (5 atoms, 144 k-points, 238 bands, 100 eV screening cutoff): 15 s on 16 vCPUs (AMD EPYC).", "Our DFT code, G₀W₀@r²SCAN quasiparticle energies with their ground state, 3 runs (5 atoms, 2×2×2 k-mesh): from 7 s (238 bands, 100 eV screening cutoff) to 17 s (935 bands, 260 eV screening cutoff) on 4 vCPUs (AMD EPYC), summing to 36 s.", "Our DFT code, G₀W₀@r²SCAN quasiparticle energies with their ground state (5 atoms, 2×2×2 k-mesh, 1,756 bands, 400 eV screening cutoff): 14 s on 16 vCPUs (AMD EPYC).", "Our DFT code, r²SCAN single point with band energies, 2 runs (5 atoms, 144 k-points): 2 s (bands at 26 k-points) and 4 s (bands at 4 k-points) on 4 vCPUs (AMD EPYC)."]}}